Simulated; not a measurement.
{"formula": "Rb2SrCdF6", "space_group": "Fm-3m", "property": "relaxed structure and formation energy", "method": {"name": "r²SCAN", "program": "dft", "known_error": "On oxides and halides in our tests, it missed measured formation enthalpies by 0.07 eV per atom and volumes by 1% on average. Its competing phases and elements may have used any of our builds. Put on one zero, their energies agreed within 0.13 meV per atom in nine of ten, but about one magnetic run in fifty ended in another state."}, "notes": ["A learned potential took the relaxation's first steps, and DFT finished it. No distortion of lower symmetry was looked for, except any that an order of spins or orbitals brings, so the crystal may be unstable against one.", "The hull is built from a list of measured and predicted phases of these elements, in the same method. Most of those were relaxed by a learned potential and then loosely by DFT, which in a few left the potential's cell as it was.", "The formation energy is relative to bcc Rb, fcc Sr (ferromagnetic in r²SCAN, unlike the real metal; the moments lower that metal by about 8 meV per Sr atom), hcp Cd and F₂ molecules.", "Our list of phases has no other structure of this formula, so none was compared.", "The gap of a halide in r²SCAN is typically 25 to 35% too narrow, by our tests."], "values": {"formation_energy_eV_per_atom": -3.164, "energy_above_hull_meV_per_atom": 42, "cohesive_energy_eV_per_atom": 4.13, "band_gap_eV": 5.49, "gap_is_direct": false, "least_direct_gap_eV": 5.99, "density_g_per_cm3": 4.23, "volume_Å3_per_atom": 19.03, "magnetic_order": "none", "dimensions_of_bonding": 3, "is_polar": false, "nearest_neighbours_Å": {"Cd–F": 2.21, "Sr–F": 2.35, "Rb–F": 3.23}, "neighbours": {"Rb": "12 F at 3.23 Å [RbF₁₂ cuboctahedron]", "Sr": "6 F at 2.35 Å [SrF₆ octahedron]", "Cd": "6 F at 2.21 Å [CdF₆ octahedron]", "F": "1 Cd at 2.21 Å, 1 Sr at 2.35 Å and 4 Rb at 3.23 Å"}, "shortest_distances_of_other_pairs_Å": {"Rb–Sr": 3.95, "Rb–Cd": 3.95}, "lowest_mixture_of_other_formulas": [{"formula": "Rb2CdF4", "space_group": "I4/mmm", "share_of_atoms": 0.7, "formation_energy_eV_per_atom": -2.763, "structure_is_by_analogy": true}, {"formula": "SrF2", "space_group": "Fm-3m", "share_of_atoms": 0.3, "formation_energy_eV_per_atom": -4.24, "structure_is_from": "the Materials Project"}], "energy_above_that_mixture_meV_per_atom": 42}, "structure": {"cell": {"a": 9.131}, "sites": [["Rb", "8c", 0.25, 0.25, 0.25], ["Sr", "4a", 0, 0, 0], ["Cd", "4b", 0.5, 0.5, 0.5], ["F", "24e", 0.2578, 0, 0]], "relaxed_in": "r²SCAN", "before_relaxation": {"source": "a calculated one from the Alexandria database", "space_group": "Fm-3m", "cell": {"a": 9.275}, "sites": [["Rb", "8c", 0.25, 0.25, 0.25], ["Sr", "4a", 0, 0, 0], ["Cd", "4b", 0.5, 0.5, 0.5], ["F", "24e", 0.2569, 0, 0]]}}, "notes_on_the_results": {"notes": ["Through its 6 F, Sr shares corners with 6 Cd. Through its 6 F, Cd shares corners with 6 Sr. That count leaves out Rb.", "No moments survive from a start with parallel spins.", "The band gap is indirect, from L to Γ. The least direct gap lies at a point near k = (0.18, 0, 0). Here k is in the reciprocal axes of the conventional cell."]}, "run_times": {"relaxation_and_ground_state": ["The learned potential PET-MAD, first guess at the structure, which DFT may not use (10 atoms): 7 s on 4 vCPUs (AMD EPYC).", "r²SCAN single point, 2 runs (10 atoms): 5 s (6×6×6 k-mesh) and 8 s (4×4×4 k-mesh, spin-polarised) on 4 vCPUs (Intel Xeon).", "r²SCAN relaxation (10 atoms, 4×4×4 k-mesh, 4 steps): 6 s on 4 vCPUs (Intel Xeon).", "r²SCAN single point with band energies, 4 runs (10 atoms, 4×4×4 k-mesh): from 6 s (bands at 15 k-points) to 8 s (bands at 26 k-points) on 4 vCPUs (Intel Xeon), summing to 30 s.", "Together these used 3.7 vCPU-minutes."]}}